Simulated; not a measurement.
{"formula": "Ca5V3O12(O2)", "space_group": "P6_3/m", "property": "vacancy", "of": {"defect": "O vacancy", "charge": 0}, "method": {"name": "r²SCAN supercell, relaxed in a fixed cell", "program": "dft", "known_error": "In 25 pure metals the vacancy's energy was 0.3 eV from the measured one on average and up to 1.1 eV off, and O's in twelve oxides 0.8 eV and up to 1.9; no alloy or metallic compound was checked, and of magnetic compounds only two oxides, whose O vacancies were 0.3 and 0.9 eV too high."}, "notes": ["An element's sites are numbered in the order in which the structure lists them.", "The remaining notes are on the crystal's structure and ground state.", "r²SCAN can give a metal moments that are too large, or that the real one lacks, and can choose the wrong order."], "caution": "Some of these results are doubtful; see the notes after them.", "structure": {"cell": {"a": 9.866, "c": 6.912}, "sites": [["Ca", "4f", "1/3", "2/3", 0.0026], ["Ca", "6h", 0.2527, 0.0149, 0.25], ["V", "6h", 0.4058, 0.3754, 0.25], ["O", "4e", 0, 0, 0.095], ["O", "6h", 0.1651, 0.6635, 0.25], ["O", "6h", 0.5287, 0.1366, 0.25], ["O", "12i", 0.0883, 0.3421, 0.5548]], "relaxed_in": "r²SCAN", "starting_structure": "a guess, made by putting other elements into another crystal's structure, and relaxing or resizing it with learned potentials"}, "values": {"formation_energy_with_its_atom_put_in_its_element_eV": null, "element_as": null, "change_of_net_moment_muB": null}, "ground_state": {"method": "r²SCAN", "program": "dft", "energy_above_hull_meV_per_atom": 0, "magnetic_order": "ferromagnetic", "kind_of_order_is_decided_in_this_method": false}, "notes_on_the_results": {"notes": ["Those differ slightly, which adds to the error of any difference between the runs, and can by itself fail a check.", "Its energy isn't settled. Of the 46 atoms over 5.1 Å away, it moves 2 by more than the 0.5 Å that is allowed. The largest such move is O's 0.69 Å, so the supercell may be too small for it, or the crystal unstable. The crystal itself has a lower form, into which the defect lets it relax. With the atom put back, the supercell of 88 atoms relaxes to 3 meV per atom under the crystal, or 0.27 eV in all. There O has moved furthest, by 1.01 Å, and to within 0.1 Å the space group is P1. In a metal, so small a gain may come from the sampling of k-points. In a supercell of 88 atoms that repeats every 9.9 Å, the calculation gave 0.06 eV for the vacancy on O1, against O₂ molecules. The vacancy is set against the supercell relaxed without it, which lies 0.27 eV under the undistorted crystal. The cell's net moment changed by −2.00 μB. A lone vacancy's energy in this crystal may be very different, so nothing here counts as a value. A learned potential (PET-OMat) gave DFT its first guess.", "The remaining notes are on the crystal's structure and ground state.", "The magnetic order is undecided, since the lowest states are too close to rank with confidence.", "The crystal's O₂ or O₃ groups have unpaired electrons, which r²SCAN spreads into a band. The superoxides of K, Rb and Cs are really insulators (Kováčik et al., 2012, arXiv:1206.1423), and this crystal may well be one too."]}, "run_times": {"this_property": ["The learned potential PET-OMat, relaxations of a supercell with a vacancy (87 atoms, 4 defect positions): 6.0 min on 16 vCPUs (AMD EPYC).", "r²SCAN relaxation in a fixed cell, 3 runs (87 atoms, 18 k-points, spin-polarised): from 1.9 min (7 steps) to 10 min (15 steps) on 16 vCPUs (AMD EPYC), summing to 14 min.", "r²SCAN single point, 3 runs (spin-polarised): from 18 s (44 atoms, 36 k-points) to 77 s (87 atoms, 18 k-points) on 16 vCPUs (AMD EPYC), summing to 2.8 min.", "r²SCAN single point, 2 runs (180 k-points, spin-polarised): 10 min (88 atoms) and 14 min (87 atoms) on 32 vCPUs (AMD EPYC).", "r²SCAN relaxation in a fixed cell (88 atoms, 18 k-points, spin-polarised, 18 steps): 88 min on 16 vCPUs (AMD EPYC).", "Together these used 42 vCPU-hours.", "Its runs, timed or not, include those on the perfect crystal, but not any shared ones behind its element's energy."]}}